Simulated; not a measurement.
{"formula": "Rb5AuP2", "space_group": "P6_3/mmc", "property": "relaxed structure and formation energy", "method": {"name": "r²SCAN+rVV10", "program": "dft"}, "notes": ["A learned potential took the relaxation's first steps, and DFT finished it. No distortion of lower symmetry was looked for, except any that an order of spins or orbitals brings, so the crystal may be unstable against one.", "The values with spin–orbit coupling rest on a further run, with no atom moved. All the others leave it out.", "The hull is built from a list of measured and predicted phases of these elements, in the same method. Most of those were relaxed by a learned potential and then loosely by DFT, which in a few left the potential's cell as it was.", "In our tests the cohesive energies of 22 transition metals missed by 0.4 eV per atom on average, and a compound carries its elements' errors in proportion.", "A label such as Rb1 counts that element's sites, in the structure's order.", "The formation energy is relative to bcc Rb, fcc Au and black P (measured enthalpies usually start from red P or else from white P, which lies higher).", "Our list of phases has no other structure of this formula, so none was compared."], "caution": "Some of these results are doubtful; see the notes after them.", "values": {"formation_energy_eV_per_atom": -0.451, "energy_above_hull_meV_per_atom": 0, "cohesive_energy_eV_per_atom": 2.33, "band_gap_eV": 0.47, "gap_is_direct": false, "least_direct_gap_eV": 0.67, "density_g_per_cm3": 4.02, "volume_Å3_per_atom": 35.43, "magnetic_order": "none", "formation_energy_with_spin_orbit_eV_per_atom": -0.452, "band_gap_with_spin_orbit_eV": 0.47, "least_direct_gap_with_spin_orbit_eV": 0.61, "dimensions_of_bonding": 3, "is_polar": false, "nearest_neighbours_Å": {"Au–P": 2.39, "Rb–P": 3.33, "Rb–Au": 3.38}, "neighbours": {"Rb1": "3 Au at 3.38 Å and 8 Rb (2 at 3.85 and 6 at 3.89 Å)", "Rb2": "3 P at 3.41 Å, 7 Rb (1 at 3.86, 3 at 3.88 and 3 at 3.89 Å) and 3 Au at 3.89 Å", "Rb3": "4 P (1 at 3.33 and 3 at 3.68 Å) and 7 Rb (1 at 3.85, 3 at 3.86 and 3 at 3.88 Å) [RbP₄ tetrahedron, uneven bonds, angles 105 to 113°]", "Au": "2 P at 2.39 Å (180° apart) and 3 Rb at 3.38 Å", "P": "1 Au at 2.39 Å and 7 Rb (1 at 3.33, 3 at 3.41 and 3 at 3.68 Å) [PAuRb₇ cube]"}, "lowest_mixture_of_other_formulas": [{"formula": "Rb3P", "space_group": "P6_3/mmc", "share_of_atoms": 0.5, "formation_energy_eV_per_atom": -0.301, "structure_is_by_analogy": true}, {"formula": "Rb2AuP", "space_group": "Cmcm", "share_of_atoms": 0.5, "formation_energy_eV_per_atom": -0.556, "structure_is_by_analogy": true}], "energy_above_that_mixture_meV_per_atom": -22}, "structure": {"cell": {"a": 5.849, "c": 19.136}, "sites": [["Rb", "2c", "1/3", "2/3", 0.25], ["Rb", "4e", 0, 0, 0.1492], ["Rb", "4f", "1/3", "2/3", 0.0489], ["Au", "2d", "1/3", "2/3", 0.75], ["P", "4f", "1/3", "2/3", 0.625]], "relaxed_in": "r²SCAN+rVV10", "before_relaxation": {"source": "a calculated one, made by putting other elements into a structure from the Materials Project or the Crystallography Open Database and relaxing it with the learned potential PET-OMat", "space_group": "P6_3/mmc", "cell": {"a": 5.968, "c": 19.463}, "sites": [["Rb", "2c", "1/3", "2/3", 0.25], ["Rb", "4e", 0, 0, 0.1465], ["Rb", "4f", "1/3", "2/3", 0.0473], ["Au", "2d", "1/3", "2/3", 0.75], ["P", "4f", "1/3", "2/3", 0.6257]]}}, "notes_on_the_results": {"notes": ["With a gap as narrow as this crystal's, r²SCAN+rVV10 can put the wrong valley lowest, as it does in Ge.", "The relaxed crystal is itself among the listed phases, one built by analogy with a form of K₅AuP₂.", "No moments survive from a start with parallel spins.", "The band gap is indirect, from M to Γ. The least direct gap lies at Γ.", "In r²SCAN+rVV10, a gap as narrow as this crystal's is often half the real one, or less."], "on_the_method": {"known_error": "On compounds with a large volume per atom in our tests, it missed measured formation enthalpies by 0.06 eV per atom and volumes by 1.7% on average. Its competing phases and elements may have used any of our builds. Put on one zero, their energies agreed within 0.13 meV per atom in nine of ten, but about one magnetic run in fifty ended in another state."}}, "run_times": {"relaxation_and_ground_state": ["The learned potential PET-MAD, first guess at the structure, which DFT may not use (16 atoms): 12 s on 4 vCPUs (AMD EPYC).", "r²SCAN+rVV10 single point, 3 runs (16 atoms): from 11 s (50 k-points) to 29 s (96 k-points) on 4 vCPUs (Intel Xeon), summing to 67 s.", "r²SCAN+rVV10 relaxation, 2 runs (16 atoms): 12 s (98 k-points, 2 steps) and 15 s (50 k-points, 6 steps) on 16 vCPUs (Intel Xeon).", "r²SCAN+rVV10 single point with band energies, 3 runs (16 atoms, 54 k-points): from 5 s (bands at 10 k-points) to 20 s (bands at 18 k-points) on 16 vCPUs, summing to 38 s.", "r²SCAN+rVV10+SOC single point with band energies (16 atoms, 50 k-points, bands at 9 k-points): 25 s on 16 vCPUs (Intel Xeon).", "Together these used 29 vCPU-minutes."]}}